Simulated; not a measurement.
{"formula": "CaGeF6", "space_group": "R-3", "property": "lattice thermal conductivity", "of": {"temperature_K": 600}, "method": {"name": "the phonons' Boltzmann equation with three-phonon, four-phonon and isotope scattering, and wave-like tunnelling between branches, on forces from r²SCAN", "program": "The DFT code, phono3py 4.13 and FourPhonon 1.3, with our own scripts for the force constants", "known_error": "In our tests near 300 K, some in PBEsol, crystals that were too anharmonic for this method or had imaginary modes came out at 0.3 to 4 times the measured value."}, "notes": ["The crystal is taken as perfectly ordered, and any mixing of its elements on one kind of site, as in a solid solution, would usually lower the conductivity, and greatly if their masses differ widely.", "Wavevectors q are in the reciprocal axes of the conventional cell.", "The remaining notes are on the crystal's structure and ground state.", "The gap of a halide in r²SCAN is typically 25 to 35% too narrow, by our tests."], "caution": "Some of these results are doubtful; see the notes after them.", "values": {"conductivity_W_per_m_K": null}, "structure": {"cell": {"a": 5.294, "c": 14.167}, "sites": [["Ca", "3a", 0, 0, 0], ["Ge", "3b", 0, 0, 0.5], ["F", "18f", 0.0712, 0.3766, 0.0931]], "relaxed_in": "r²SCAN", "starting_structure": "a calculated one from the Open Quantum Materials Database"}, "ground_state": {"method": "r²SCAN", "program": "dft", "energy_above_hull_meV_per_atom": 0, "magnetic_order": "none"}, "notes_on_the_results": {"notes": ["The conductivity isn't settled, since at 600 K the calculated widths of its phonons are on average 15.7% of their frequencies, counting none as over 100%, and we trust this perturbation theory only up to 8%. Without four-phonon scattering, whose calculated rates are unsure once they are so high, the mean width would be 5.6%. The fitted force constants give no imaginary phonon.", "The solution itself came to 1.21 W/(m K), as a mean over directions. That and the figures below may be far off, and count as no values. In our tests, crystals that were too anharmonic mostly came out at 0.4 to 0.9 times their measured conductivities, but CuI at 4 times. The force constants were fitted to the forces in 170 randomly displaced supercells, with Born charges found by perturbation theory with r²SCAN.", "By direction, the solution came to 1.14 W/(m K) in the plane of a and b, and 1.35 along c.", "The heat capacity is 2.72 MJ/(m³ K). In displacements as large as classical thermal motion's, the cubic forces are 24% of the harmonic ones. The strongest bonds set that figure, which says little of a loosely held atom. Over all the modes, most of which carry little heat, the phonons' widths are on average 15.7% of their frequencies, and would be 5.6% without four-phonon scattering. Four-phonon collisions make 43% of the scattering of those that carry the heat.", "Half of the heat is carried by phonons below 43 cm⁻¹, and nine tenths below 355, in a spectrum that reaches 684 and whose widest gap runs from 407 to 488. Half is carried by free paths of over 1.9 nm, in modes that hold 1.4% of the heat capacity. Half is carried by phonons that are faster than 2.2 km/s, and half by those that live longer than 0.88 ps. These medians follow whichever modes still carry the heat, so more scattering can raise them.", "By frequency, in steps of 50 cm⁻¹ from zero, the shares of the heat are 56, 6, 4, 6, 9, 3, 5 and 6%, with 5% above 400. By branch, counted from the lowest at each wavevector, the first 6 carry 31, 21, 10, 1, 2 and 2%, and the other 18 together 34%.", "These are the 8 modes with the largest shares of the heat on this mesh of 1,089 wavevectors, each with its number of equivalent wavevectors, its frequency, speed and lifetime, and their joint share: branch 2 at q = (1/11, 0, 0), ×6, 18 cm⁻¹, 3.8 km/s, 9.0 ps, 7.2%; branch 1 at q = (1/11, 0, 0), ×6, 12 cm⁻¹, 3.0 km/s, 13 ps, 6.2%; branch 3 at q = (1/11, 0, 0), ×6, 26 cm⁻¹, 4.4 km/s, 3.3 ps, 3.5%; branch 1 at q = (0, 1/11, 1/3), ×6, 16 cm⁻¹, 2.4 km/s, 10 ps, 3.5%; branch 2 at q = (0, 1/11, 1/3), ×6, 23 cm⁻¹, 3.5 km/s, 3.6 ps, 2.5%; branch 3 at q = (0, 0, 1/3), ×2, 30 cm⁻¹, 3.6 km/s, 7.1 ps, 2.4%; branch 1 at q = (1/11, 1/11, 0), ×6, 18 cm⁻¹, 2.2 km/s, 9.7 ps, 2.2%; branch 1 at q = (1/11, 0, 1/3), ×6, 15 cm⁻¹, 1.5 km/s, 12 ps, 1.7%. The modes nearest Γ also stand for the longer waves that the mesh misses, so their shares, and those of the lowest frequencies, depend on the mesh. The four-phonon rates are sampled at random, so the lifetime and share of a mode that is scattered mostly that way can be far off.", "It would be 59% higher without four-phonon scattering, the same with one isotope of each element, and the same by relaxation times, which treat every collision as resisting the flow. Tunnelling between modes gives 52% of it, or 0.63 W/(m K), which is left out of the shares of the heat above. Our own correction for the longest sound waves, which phono3py's mesh samples poorly, gives 6% of the conductivity. In grains of 100 nm, whose walls scatter every phonon, it is 1.16 W/(m K), or 96% as much. That includes 0.63 W/(m K) of tunnelling, which was calculated again with the walls' scattering added to the modes' widths. Of the heat in those grains, tunnelling aside, half is carried below 48 cm⁻¹ and nine tenths below 360, and the lowest three branches carry 57%. With tunnelling, the conductivity within such a grain is 1.10 W/(m K) along a, 1.10 along b and 1.28 along c. Tunnelling isn't calculated again for the mean values without four-phonon scattering and with one isotope of each element, but is held at 0.63 W/(m K).", "By the fitted force constants, the lowest optical mode at Γ is 97 cm⁻¹, with 100% of its kinetic energy on F; and the lowest mode of the waves that double the cell, at q = (0, 1/2, 1), is 41 cm⁻¹, moving the atoms mostly perpendicular to c, with 47% of its kinetic energy on F, 35% on Ge and 17% on Ca. A mode can be low because its atoms are heavy, so these shares needn't show which atom is held most loosely.", "At 600 K its phonons are strongly damped. Heat then also shifts their frequencies, which is left out, and can change the value by a third or more.", "A separate calculation of its harmonic spectrum, by frozen waves, found no imaginary mode at its own wavevectors."]}, "run_times": {"this_property": ["Drawing of randomly displaced supercells: 1 s on 4 vCPUs (AMD EPYC).", "r²SCAN single point, 174 runs: from 8 s (24 atoms, 9 k-points) to 32 s (40 atoms, 12 k-points) on 4 vCPUs (Intel Xeon), summing to 53 min.", "r²SCAN DFPT permittivity and Born charges with their ground state (8 atoms, 98 k-points, further k-points of its own for the field's response): 6 s on 16 vCPUs (Intel Xeon).", "phono3py and FourPhonon, phonon Boltzmann transport with three-phonon scattering and randomly sampled four-phonon processes, after a fit of force constants to given forces (8 atoms, 1,089 three-phonon q-points): 2.7 min on 16 vCPUs (Intel Xeon).", "Together these used 4.3 vCPU-hours."]}}